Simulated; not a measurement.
{"formula": "La2Ni2SbAs", "space_group": "P-6m2", "property": "electric field gradients and quadrupole couplings", "method": {"name": "r²SCAN", "program": "our DFT code", "known_error": "In our tests on 74 crystals, 83 quadrupole couplings of various elements lay typically 10% from the measured ones, and within 25% four times in five, though small ones can be far off."}, "notes": ["The gradients are for atoms at rest. Vzz is the tensor's principal value of largest size. A coupling is the size of eQVzz/h, for the isotope's tabulated quadrupole moment Q (Stone, IAEA, INDC(NDS)-0833, 2021). A site's number counts its element's sites in the structure's order.", "Spin–orbit coupling is left out, which can move the gradients at and beside Sb. In our tests it moved some heavy elements' by next to nothing, and Bi's in Bi₂Se₃ by over half."], "caution": "Some of these results are doubtful; see the notes after them.", "structure": {"cell": {"a": 4.272, "c": 8.443}, "sites": [["La", "2g", 0, 0, 0.2369], ["Ni", "1c", "1/3", "2/3", 0], ["Ni", "1f", "2/3", "1/3", 0.5], ["Sb", "1d", "1/3", "2/3", 0.5], ["As", "1e", "2/3", "1/3", 0]], "relaxed_in": "r²SCAN", "starting_structure": "a calculated one from the Open Quantum Materials Database"}, "values": {"sites": {"La": {"Vzz_1e21_V_per_m2": -2.9, "asymmetry": 0.0, "isotope": "139La", "quadrupole_coupling_size_MHz": 14.4, "highest_NQR_line_MHz": 3.09}, "Ni1": {"Vzz_1e21_V_per_m2": 6.28, "asymmetry": 0.0, "isotope": "61Ni", "quadrupole_coupling_size_MHz": 24.6, "highest_NQR_line_MHz": 12.3}, "Ni2": {"Vzz_1e21_V_per_m2": 4.95, "asymmetry": 0.0, "isotope": "61Ni", "quadrupole_coupling_size_MHz": 19.4, "highest_NQR_line_MHz": 9.69}, "Sb": {"Vzz_1e21_V_per_m2": -0.81, "asymmetry": 0.0, "isotope": "121Sb", "quadrupole_coupling_size_MHz": 10.6, "highest_NQR_line_MHz": 3.18}, "As": {"Vzz_1e21_V_per_m2": -7.13, "asymmetry": 0.0, "Vzz_axis": "along c", "isotope": "75As", "quadrupole_coupling_size_MHz": 53.6, "highest_NQR_line_MHz": 26.8}}}, "ground_state": {"method": "r²SCAN", "program": "our DFT code", "energy_above_hull_meV_per_atom": 71, "magnetic_order": "none"}, "notes_on_the_results": {"notes": ["By Löwdin's projections, As's p orbital along the axis of Vzz holds 1.39 electrons, and the two across it 1.29 each on average. These counts move charge from anions to cations, so they compare only between sites with like neighbours, and to about 0.03 electron. In our tests an imbalance of under 0.2 electron followed the gradient poorly.", "The gradient at Ni1 and Ni2 is less sure than the known error says. In our repeats of gradients over 0.3 × 10²¹ V/m² that passed our other checks, our DFT code's and VASP's sizes differed by over a quarter at 17 of 48 sites of Ni and 12 of 44 of Ir, against 4% of all others.", "At La, Ni1, Ni2 and Sb, a coarser mesh of k-points may change the gradient by up to a quarter, or by 0.04 × 10²¹ V/m² where it is small."]}, "run_times": {"this_property": ["Our DFT code, r²SCAN single point with electric field gradients (6 atoms, 3,610 k-points): 24 s on 16 vCPUs (AMD EPYC).", "Our DFT code, r²SCAN single point with electric field gradients (6 atoms, 1,800 k-points): 45 s on 4 vCPUs (AMD EPYC).", "Our DFT code, r²SCAN single point (6 atoms, 864 k-points): 34 s on 4 vCPUs (AMD EPYC).", "Together these used 12 vCPU-minutes."]}}